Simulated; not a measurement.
{"formula": "LaBiCu2O2Se2", "space_group": "P4mm", "property": "point defect", "of": {"defect": "Cu vacancy"}, "method": {"name": "HSE06 supercell at one k-point, with the atoms held where r²SCAN left them after a search in PBEsol, and corrected for its size", "program": "VASP 6.6.1, with our DFT code for the band gap and the permittivities, and pydefect 0.10.1 for the correction"}, "notes": ["A shallow level's depth isn't the hybrid's own, since the model takes its mass and permittivity from the study in r²SCAN.", "The remaining notes are on the crystal's structure and ground state.", "r²SCAN binds monovalent Cu in oxides too weakly against divalent Cu and the metal, by about 0.1 eV for each Cu atom in our test against measurement. So it makes Cu₂O unstable against CuO and Cu, though the real one is stable.", "The ground state's two gaps alone don't show whether spin–orbit coupling has inverted the bands.", "r²SCAN puts Cu's and Ag's filled d levels too high, so such a compound's gap is typically 0.6 to 1.1 eV too narrow, and can close.", "With spin–orbit coupling a gap in r²SCAN is usually too narrow, unless the bands are inverted, so it needn't be nearer the real one than the gap without."], "caution": "Some of these results are doubtful; see the notes after them.", "structure": {"cell": {"a": 3.994, "c": 8.902}, "sites": [["La", "1a", 0, 0, 0], ["Bi", "1b", 0.5, 0.5, 0.2795], ["Cu", "2c", 0.5, 0, 0.6483], ["O", "2c", 0.5, 0, 0.1498], ["Se", "1a", 0, 0, 0.4843], ["Se", "1b", 0.5, 0.5, 0.8223]], "relaxed_in": "r²SCAN", "starting_structure": "a calculated one from the Open Quantum Materials Database"}, "values": {"host_band_gap_eV": 1.01, "stable_charges": [0, -1], "transition_levels": [{"charges": "0/-1", "above_valence_band_eV": 0.01, "below_conduction_band_eV": 1.0, "kind": "shallow acceptor"}]}, "ground_state": {"method": "r²SCAN", "program": "our DFT code", "energy_above_hull_meV_per_atom": 8, "magnetic_order": "none"}, "notes_on_the_results": {"notes": ["Charges from +1 to −1 were calculated, in a supercell of 64 atoms whose images lie 11.3 Å apart. There, at one mean-value k-point, away from Γ, VASP relaxed seven defect structures with PBEsol, and then, with r²SCAN, the best at each charge that the defect held. A relaxation stops, often at its first step in the second functional, once it is predicted to gain under 4 meV more in the first or 8 meV in the second, and that gain is counted. One that runs out of steps may have up to 50 meV left. The size correction (after Kumagai and Oba) uses a static permittivity of 23 to 63 by axis, from our DFT code's perturbation theory with r²SCAN. That functional gives this crystal a direct gap of only 0.48 eV, so the permittivity is a rough one, from a coarse k-mesh that avoids the points of high symmetry.", "VASP then ran HSE06 on two of the defect's structures and on the perfect cell, with the atoms held. Those are the states that were stable in r²SCAN or might become so, and the hybrid hasn't tested any other charge. The valence-band top is the perfect cell's highest level, moved by r²SCAN's step from its k-point to the true top, and the gap of 1.0 eV is HSE06's by our DFT code. These values leave out spin–orbit coupling, which narrows the ground state's gap by 0.22 eV.", "As the Fermi level rises through the gap, the defect's charge goes from 0 to −1. (0/−1) is shallow: no deeper state of its hole was found, and a hydrogen-like model with a calculated band mass of 1.5 free-electron masses binds it by roughly 0.01 eV. No positive state was found to be stable in the gap.", "Counting from the valence-band top, the study from r²SCAN's energies, in the same gap, has (0/−1) shallow, about 0.01 eV from the valence-band top by a hydrogen-like model.", "At a charge of −1, its 4 nearest Se (at first 2.47 to 2.53 Å away) move by under 0.05 Å on average, and its 4 nearest Cu (at first 2.82 Å away) move by under 0.05 Å on average.", "In HSE06 some of the charge is in a band at a charge of 0, so that state is left out.", "These further numbers aren't settled. A state at a charge of 0 isn't counted, since some of the charge is in a band. If it is counted, then by HSE06's own states, at 0 and −1, (0/−1) lies 0.11 eV above the valence-band top. The energy of so spread a hole depends on the cell. At its one k-point, the perfect crystal's highest filled level lies 0.05 eV below the valence-band top, and the hole gains up to 0.12 eV by exchange with itself."], "on_the_method": {"known_error": "This sort of defect wasn't checked systematically, but donors' levels deeper than 0.1 eV were 0.3 eV from measured ones on average, and anion vacancies' 0.5 eV."}}, "run_times": {"this_property": ["Our DFT code, r²SCAN single point, 2 runs (8 atoms): 7 s (64 k-points) and 7 s (294 k-points) on 4 vCPUs (AMD EPYC).", "Our DFT code, HSE06 single point with band energies (8 atoms, 147 k-points, bands at 1 k-point): 56 s on 16 vCPUs (AMD EPYC).", "Our DFT code, r²SCAN single point with band energies (8 atoms, 128 k-points, bands at 4 k-points): 9 s on 4 vCPUs (AMD EPYC).", "Our DFT code, r²SCAN DFPT permittivity and Born charges with their ground state (8 atoms, 64 k-points): 4.7 min on 4 vCPUs (AMD EPYC).", "Our DFT code, r²SCAN DFPT Γ-point phonons with their ground state (8 atoms, 64 k-points): 21 min on 4 vCPUs (AMD EPYC).", "pydefect, finite-size charge corrections, 7 runs: 2 s each on 4 vCPUs, summing to 14 s.", "Its runs, timed or not, include those on the perfect crystal, and the semilocal search for the defect's structures."]}}